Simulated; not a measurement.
{"formula": "BaNiSn2Ge", "space_group": "I4mm", "property": "plasma frequency and Fermi velocity", "method": {"name": "r²SCAN", "program": "The DFT code and BoltzTraP2 26.3.1", "known_error": "In our tests on 28 metals, its plasma frequencies missed the measured ones by 13% in the median and were mostly too high, most of all in the magnets Fe and FeSn, at 1.7 and 2.6 times the measured."}, "notes": ["BoltzTraP2 interpolated the bands from 2767 irreducible k-points. The sums over the Fermi surface are at 300 K, without spin–orbit coupling. The plasma frequency is Drude's, unscreened. All electrons are taken to have one mean free path λ, which isn't calculated. Correlations that make electrons heavier are left out."], "structure": {"cell": {"a": 4.701, "c": 10.723}, "sites": [["Ba", "2a", 0, 0, 0], ["Ni", "2a", 0, 0, 0.3521], ["Sn", "4b", 0, 0.5, 0.2469], ["Ge", "2a", 0, 0, 0.5737]], "relaxed_in": "r²SCAN", "starting_structure": "a calculated one from the Open Quantum Materials Database"}, "values": {"plasma_frequency_eV": 3.87, "rms_fermi_velocity_1e5_m_per_s": 6.23, "resistivity_times_mean_free_path_1e-16_ohm_m2": 21.7, "lowest_plasma_frequency_eV": 3.5, "highest_plasma_frequency_eV": 4.04, "resistivity_times_mean_free_path_along_best_axis_1e-16_ohm_m2": 20.4, "resistivity_times_mean_free_path_along_worst_axis_1e-16_ohm_m2": 24.8}, "ground_state": {"method": "r²SCAN", "program": "dft", "energy_above_hull_meV_per_atom": 48, "magnetic_order": "none"}, "notes_on_the_results": {"notes": ["The plasma frequency is 4.04 eV in the ab plane and 3.50 along c, with a root mean square of 3.87. On their own k-mesh, these sums have 0.35 states per eV and atom at the Fermi level.", "The resistivity times λ is 20.4 × 10⁻¹⁶ Ω m² in the ab plane and 24.8 along c, with a harmonic mean of 21.7."]}, "run_times": {"this_property": ["r²SCAN single point with band energies, 6 runs (5 atoms, 400 k-points): from 18 s (bands at 66 k-points) to 48 s (bands at 320 k-points) on 4 vCPUs (AMD EPYC), summing to 3.3 min.", "r²SCAN single point with band energies, 3 runs (5 atoms, 400 k-points): from 11 s (bands at 399 k-points) to 38 s (bands at 2,767 k-points) on 16 vCPUs (AMD EPYC), summing to 69 s.", "BoltzTraP2, band interpolation and Boltzmann transport, 5 runs (5 atoms, 5 bands): from 8 s (66 irreducible k-points) to 62 s (2,767 irreducible k-points) on 4 vCPUs (AMD EPYC), summing to 99 s.", "Together these used 38 vCPU-minutes."]}}